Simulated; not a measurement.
{"formula": "CaMg6ZnO8", "space_group": "P4/mmm", "property": "spin–orbit splittings at the band edges", "method": {"name": "r²SCAN with spin–orbit coupling", "program": "dft", "known_error": "In our tests on 11 semiconductors with no atom heavier than tellurium, r²SCAN's split-off energies were typically 5% under the measured ones (in Carrier and Wei, arXiv:cond-mat/0403409), while its gaps are usually too narrow, and its spin splittings have had only one test against measurement (Sakano et al., arXiv:1205.3005)."}, "notes": ["The bands, and so the gap, were made self-consistent with spin–orbit coupling, with no atom moved.", "The crystal has an inversion, which with time reversal keeps every level twofold, so no band's spins are split.", "The remaining notes are on the crystal's structure and ground state.", "The gap in r²SCAN is typically 20 to 30% too narrow, by our tests."], "caution": "The crystal's structure or ground state is in some doubt; see the notes after the results.", "structure": {"cell": {"a": 4.323, "c": 8.563}, "sites": [["Ca", "1a", 0, 0, 0], ["Mg", "1b", 0, 0, 0.5], ["Mg", "1d", 0.5, 0.5, 0.5], ["Mg", "4i", 0, 0.5, 0.2562], ["Zn", "1c", 0.5, 0.5, 0], ["O", "2e", 0, 0.5, 0.5], ["O", "2f", 0, 0.5, 0], ["O", "2g", 0, 0, 0.2647], ["O", "2h", 0.5, 0.5, 0.2532]], "relaxed_in": "r²SCAN", "starting_structure": "a calculated one from the Alexandria database"}, "values": {"r²SCAN_gap_without_the_coupling_eV": 3.49, "r²SCAN_gap_with_the_coupling_eV": 3.49, "valence_top_at": "M", "conduction_bottom_at": "Γ", "valence_spin_splitting_meV": 0, "valence_spin_splitting_coefficient_α_eV_Å": 0, "conduction_spin_splitting_meV": 0, "conduction_spin_splitting_coefficient_α_eV_Å": 0}, "ground_state": {"method": "r²SCAN", "program": "dft", "energy_above_hull_meV_per_atom": 84, "magnetic_order": "none"}, "notes_on_the_results": {"notes": ["Without the coupling, neither edge is a threefold level that lies clear of the other bands, so no split-off energy is given.", "The remaining notes are on the crystal's structure and ground state.", "Learned potentials relaxed some other structures of this formula and put them higher, and DFT didn't calculate them, so one may still be lower."]}, "run_times": {"this_property": ["r²SCAN+SOC single point with band energies (16 atoms, 64 k-points, with a search for the band edges over many further k-points): 12 s on 16 vCPUs (AMD EPYC)."]}}